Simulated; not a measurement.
{"formula": "Ba2Pd6BP", "space_group": "R-3m", "property": "plasma frequency and Fermi velocity", "method": {"name": "r²SCAN", "program": "The DFT code and BoltzTraP2 26.3.1", "known_error": "In our tests on 28 metals, its plasma frequencies missed the measured ones by 13% in the median and were mostly too high, most of all in the magnets Fe and FeSn, at 1.7 and 2.6 times the measured."}, "notes": ["BoltzTraP2 interpolated the bands from 891 irreducible k-points. The sums over the Fermi surface are at 300 K, without spin–orbit coupling. The plasma frequency is Drude's, unscreened. All electrons are taken to have one mean free path λ, which isn't calculated. Correlations that make electrons heavier are left out."], "values": {"plasma_frequency_eV": 2.27, "rms_fermi_velocity_1e5_m_per_s": 3.31, "resistivity_times_mean_free_path_1e-16_ohm_m2": 34.7, "lowest_plasma_frequency_eV": 1.88, "highest_plasma_frequency_eV": 2.45, "resistivity_times_mean_free_path_along_best_axis_1e-16_ohm_m2": 32.1, "resistivity_times_mean_free_path_along_worst_axis_1e-16_ohm_m2": 41.5}, "structure": {"cell": {"a": 6.106, "c": 17.622}, "sites": [["Ba", "6c", 0, 0, 0.2193], ["Pd", "18h", 0.1537, 0.8463, 0.6087], ["B", "3a", 0, 0, 0], ["P", "3b", 0, 0, 0.5]], "relaxed_in": "r²SCAN", "starting_structure": "a calculated one from the Alexandria database"}, "ground_state": {"method": "r²SCAN", "program": "dft", "energy_above_hull_meV_per_atom": 70, "magnetic_order": "none"}, "notes_on_the_results": {"notes": ["The plasma frequency is 2.45 eV in the ab plane and 1.88 along c, with a root mean square of 2.27. On their own k-mesh, these sums have 0.34 states per eV and atom at the Fermi level.", "The resistivity times λ is 32.1 × 10⁻¹⁶ Ω m² in the ab plane and 41.5 along c, with a harmonic mean of 34.7."]}, "run_times": {"this_property": ["r²SCAN single point with band energies (10 atoms, 245 k-points, bands at 49 k-points): 20 s on 4 vCPUs (AMD EPYC).", "r²SCAN single point with band energies, 6 runs (10 atoms, 245 k-points): from 13 s (bands at 146 k-points) to 28 s (bands at 891 k-points) on 16 vCPUs (AMD EPYC), summing to 2.1 min.", "BoltzTraP2, band interpolation and Boltzmann transport, 4 runs (10 atoms, 5 bands): from 2 s (49 irreducible k-points) to 8 s (891 irreducible k-points) on 4 vCPUs (AMD EPYC), summing to 18 s.", "Together these used 36 vCPU-minutes."]}}